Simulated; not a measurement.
{"material": "amorphous Hf₇₁Zr₁₁Lu₁₀Al₈ oxide", "nominal_atomic_percent": {"Al": 2.75, "Hf": 24.4, "Lu": 3.44, "O": 65.64, "Zr": 3.78}, "how_its_cells_were_made": "The learned potential PET-MAD-S 1.6 cooled 6 melts of about 99 atoms (starting temperature 4100 to 4500 K) at 90 to 99 K/ps, with its pressure corrected to DFT's, to 45% of their starting temperature, and then to 300 K in a few ps. VASP, in r²SCAN+rVV10 without spin, then relaxed each glass's atoms and volume at 0 K. Springs kept the hot anions from pairing. So fast a quench leaves more disorder than a real glass has, and the composition may really crystallise or unmix.", "cell": "Number 5 of 6. One cell's values scatter about the glass's.", "atoms_in_the_cell": {"Al": 2, "Hf": 24, "Lu": 4, "O": 65, "Zr": 4}, "structure": {"method": "A learned potential's quench, last relaxed in r²SCAN+rVV10 by our DFT code.", "cubic_cell_side_angstrom": 10.711, "positions_angstrom": {"Al": [[3.1, 9.24, 9.66], [4.99, 6.54, 5.84]], "Hf": [[6.38, 8.18, 8.0], [9.43, 1.2, 6.13], [4.9, 9.68, 2.74], [1.37, 4.02, 1.58], [7.15, 2.5, 9.3], [3.05, 2.01, 9.57], [5.55, 0.04, 9.96], [7.98, 9.84, 1.01], [6.72, 3.77, 6.32], [9.29, 4.3, 4.04], [5.35, 6.81, 0.25], [4.85, 3.62, 1.03], [2.08, 1.0, 3.72], [0.53, 0.26, 0.83], [10.47, 2.77, 8.97], [1.99, 8.05, 1.41], [0.67, 5.89, 9.59], [1.09, 3.83, 6.19], [4.02, 4.04, 4.5], [4.91, 0.54, 6.51], [9.45, 6.52, 6.42], [4.15, 5.18, 8.36], [2.12, 7.44, 7.09], [7.27, 9.09, 5.02]], "Lu": [[2.04, 6.57, 4.11], [9.38, 6.73, 1.71], [6.36, 1.81, 3.88], [10.44, 9.22, 4.01]], "O": [[8.11, 2.93, 3.2], [1.14, 2.01, 2.19], [3.71, 0.51, 2.75], [4.8, 9.29, 8.81], [3.53, 0.11, 10.39], [0.06, 4.53, 7.9], [10.18, 10.22, 7.48], [8.95, 8.76, 2.36], [7.58, 2.05, 5.69], [10.23, 4.56, 2.29], [6.3, 3.97, 8.28], [6.25, 8.24, 3.48], [9.5, 0.65, 1.72], [3.12, 0.02, 5.47], [8.77, 2.18, 7.93], [1.56, 6.11, 0.76], [1.06, 1.43, 9.91], [4.32, 6.22, 4.29], [6.55, 7.26, 5.94], [7.37, 0.85, 10.56], [0.54, 4.06, 10.37], [8.37, 4.87, 6.04], [2.92, 3.12, 0.58], [4.72, 2.97, 2.94], [7.15, 6.85, 1.23], [1.47, 9.27, 10.65], [1.39, 8.22, 5.42], [2.96, 3.59, 8.3], [9.02, 2.83, 10.34], [4.16, 7.37, 7.08], [1.22, 10.05, 2.51], [4.9, 4.87, 6.43], [2.39, 2.77, 4.95], [5.04, 2.37, 5.66], [4.48, 5.02, 10.31], [5.03, 2.12, 10.2], [2.46, 6.28, 8.79], [8.34, 7.5, 7.82], [2.47, 4.68, 3.14], [9.09, 7.96, 5.18], [5.82, 9.38, 0.9], [6.94, 0.55, 2.26], [5.05, 5.53, 1.86], [2.38, 5.49, 6.07], [2.17, 9.18, 8.11], [6.07, 1.07, 8.2], [9.95, 7.13, 10.29], [0.16, 7.2, 7.82], [6.46, 9.76, 6.71], [8.33, 5.97, 3.46], [0.55, 7.43, 2.79], [6.22, 4.43, 4.39], [7.47, 9.12, 9.54], [5.76, 6.6, 9.03], [0.56, 0.35, 5.06], [9.71, 9.95, 10.51], [8.7, 10.51, 4.84], [0.7, 1.96, 7.24], [3.3, 0.92, 7.8], [10.23, 2.88, 5.2], [0.07, 5.43, 5.11], [5.68, 10.52, 4.53], [3.63, 7.91, 0.08], [3.41, 8.28, 2.79], [6.81, 3.44, 0.59]], "Zr": [[8.24, 2.17, 1.39], [9.57, 8.78, 8.88], [1.63, 0.08, 6.88], [6.37, 6.22, 3.2]]}}, "density": {"method": "The volume that VASP's r²SCAN+rVV10 gave after the learned potential's quench.", "known_error": "It was 4% from the measured density (root mean square) in 45 oxide glasses and dense films.", "g_per_cm3": 8.71}, "thermal_conductivity": {"method": "Calculated by the harmonic theory of Allen and Feldman, in r²SCAN+rVV10 without spin, by our plane-wave PAW DFT code. That relaxed the cell's atoms again at its volume, to 0.003 eV/Å, and found its force constants by perturbation theory, at 500 eV and Γ. They were interpolated to 4×4×4 wavevectors, with the long-ranged forces of the Born charges. A mode's diffusivity sums its couplings to the others by the heat flux, and we gave that sum's delta function a Gaussian's standard deviation of 1.1 meV, which is four spacings of the lower half of the modes. The modes have Bose–Einstein statistics, and the structure is frozen at every temperature. Anharmonicity, the long free paths of sound waves, any electrons' heat and a film's interfaces are left out.", "known_error": "It usually reads low, and it failed its check on films. For about 55 bulk oxide glasses at room temperature, it gave a median 0.8 of the measured value, and 0.65 to 1.1 for eight in ten. About a quarter of those were measured as diffusivities, which we multiplied by our own heat capacities. For 19 oxide and nitride films the median was 0.8 too, but that range was 0.5 to 1.6, and it predicted the changes between one laboratory's films no better than assuming none. In–Zn and In–Ga–Zn oxides read 0.45 to 0.75, and no oxide of Hf or Zr could be checked. Other temperatures are nearly unchecked, and the cold values can be much lower still, as Si₃N₄'s was at 100 K.", "at_300_k_w_per_m_k": 0.822, "along_x_y_and_z_at_300_k_w_per_m_k": [0.835, 0.767, 0.864], "by_temperature_w_per_m_k": {"100 K": 0.401, "150 K": 0.557, "200 K": 0.675, "250 K": 0.761, "300 K": 0.822, "400 K": 0.898, "500 K": 0.94, "600 K": 0.965}}, "dielectric_response": {"method": "Perturbation theory in r²SCAN+rVV10 by our DFT code, on a shifted 2×2×2 mesh, with the ions' part from the harmonic modes at Γ. One soft mode can dominate that part in a cell.", "known_error": "These weren't themselves checked against measurements. In 356 oxide cells both constants were a median 2% above those of a method in VASP, whose static constant erred by about 25% against measured oxides. That one was 1.6 to 1.8 times too high for five of nine films with much La or Zr, and only 0.4 to 0.6 of the four highest measured constants, those of Nb₂O₅, SrTa₂O₆, LaLuO₃ and a bismuth borate.", "electronic_dielectric_constant": 4.31, "static_dielectric_constant": 18.9, "mean_born_charges_e": {"Al": 2.9, "Hf": 5.01, "Lu": 3.83, "O": -2.48, "Zr": 5.05}}, "run_times": ["r²SCAN+rVV10 relaxation, perturbation theory with a field and Allen–Feldman sums in our DFT code (99 atoms): 914 s on 16 vCPUs (AMD EPYC)."]}